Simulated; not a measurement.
{"formula": "Na2SrZnAs2", "space_group": "Pmc2_1", "property": "relaxed structure and formation energy", "method": {"name": "r²SCAN", "program": "dft", "known_error": "On compounds other than oxides and halides in our tests, it missed measured formation enthalpies by 0.06 eV per atom and volumes by 1.6% on average. Its competing phases and elements may have used any of our builds. Put on one zero, their energies agreed within 0.13 meV per atom in nine of ten, but about one magnetic run in fifty ended in another state."}, "notes": ["A learned potential took the relaxation's first steps, and DFT finished it. No distortion of lower symmetry was looked for, except any that an order of spins or orbitals brings, so the crystal may be unstable against one.", "The hull is built from a list of measured and predicted phases of these elements, in the same method. Most of those were relaxed by a learned potential and then loosely by DFT, which in a few left the potential's cell as it was.", "A label such as Na1 counts that element's sites, in the structure's order.", "Our list of phases has no other structure of this formula, so none was compared."], "caution": "Some of these results are doubtful; see the notes after them.", "values": {"formation_energy_eV_per_atom": -0.812, "energy_above_hull_meV_per_atom": 0, "cohesive_energy_eV_per_atom": 2.67, "band_gap_eV": 0.43, "gap_is_direct": true, "least_direct_gap_eV": 0.43, "density_g_per_cm3": 4.12, "volume_Å3_per_atom": 23.44, "magnetic_order": "none", "dimensions_of_bonding": 3, "is_polar": true, "nearest_neighbours_Å": {"Zn–As": 2.58, "Na–As": 2.86, "Sr–As": 3.08}, "neighbours": {"Na1": "4 As (1 at 2.86, 2 at 2.91 and 1 at 2.92 Å) [NaAs₄, with angles of 98, 99, 110 and 123°]", "Na2": "5 As (1 at 3.21, 2 at 3.23 and 2 at 3.40 Å), 4 Na (2 at 3.25 and 2 at 3.39 Å) and 2 Zn at 3.40 and 3.47 Å", "Sr": "5 As (1 at 3.08, 2 at 3.11 and 2 at 3.16 Å) and 2 Zn at 3.24 Å [1 more As at 3.73 Å]", "Zn": "4 As (2 at 2.58, 1 at 2.80 and 1 at 2.83 Å) and 2 Sr at 3.24 Å [ZnAs₄ tetrahedron, angles 100 to 117°]", "As1": "2 Zn at 2.58 Å (117° apart), 6 Na at 2.86 to 3.40 Å and 1 Sr at 3.08 Å", "As2": "2 Zn at 2.80 and 2.83 Å, 3 Na (2 at 2.91 and 1 at 3.21 Å) and 4 Sr (2 at 3.11 and 2 at 3.16 Å)"}, "shortest_distances_of_other_pairs_Å": {"Na–Zn": 3.38, "Na–Sr": 3.52, "Sr–Sr": 3.91}, "lowest_mixture_of_other_formulas": [{"formula": "NaSrAs", "space_group": "P-62m", "share_of_atoms": 0.5, "formation_energy_eV_per_atom": -1.067, "structure_is_from": "the Materials Project"}, {"formula": "NaZnAs", "space_group": "P4/nmm", "share_of_atoms": 0.5, "formation_energy_eV_per_atom": -0.541, "structure_is_from": "the Materials Project"}], "energy_above_that_mixture_meV_per_atom": -8}, "structure": {"cell": {"a": 4.401, "b": 8.428, "c": 7.583}, "sites": [["Na", "2a", 0, 0.1602, 0], ["Na", "2b", 0.5, 0.0781, 0.3273], ["Sr", "2a", 0, 0.4428, 0.356], ["Zn", "2b", 0.5, 0.3106, 0.7053], ["As", "2a", 0, 0.1681, 0.6229], ["As", "2b", 0.5, 0.378, 0.0664]], "relaxed_in": "r²SCAN", "before_relaxation": {"source": "a calculated one from the Alexandria database", "space_group": "Pmc2_1", "cell": {"a": 4.435, "b": 8.534, "c": 7.647}, "sites": [["Na", "2a", 0, 0.1604, 0], ["Na", "2b", 0.5, 0.08, 0.326], ["Sr", "2a", 0, 0.4428, 0.3576], ["Zn", "2b", 0.5, 0.311, 0.7051], ["As", "2a", 0, 0.1676, 0.622], ["As", "2b", 0.5, 0.3791, 0.0681]]}}, "notes_on_the_results": {"notes": ["With a gap as narrow as this crystal's, r²SCAN can put the wrong valley lowest, as it does in Ge.", "Through its 4 As, Na1 shares edges with 4 Na, 2 Sr and 2 Zn, and corners with 6 Na (Na–As–Na 98 to 133°), 6 Sr and 4 Zn. Through its 5 As, Na2 shares edges with 8 Na, 2 Sr and 2 Zn, and corners with 6 Na (Na–As–Na 128 to 133°), 4 Sr and 6 Zn. Through its 5 As, Sr shares edges with 4 Na, 4 Sr and 4 Zn, and corners with 10 Na, 4 Sr (Sr–As–Sr 140°) and 2 Zn. Through its 4 As, Zn shares edges with 4 Na and 4 Sr, and corners with 10 Na, 2 Sr and 4 Zn (Zn–As–Zn 117 to 124°).", "The formation energy is relative to bcc Na, fcc Sr (ferromagnetic in r²SCAN, unlike the real metal; the moments lower that metal by about 8 meV per Sr atom), hcp Zn and black As (not its usual form).", "The relaxed crystal is itself among the listed phases, one from Alexandria.", "No moments survive from a start with parallel spins.", "The band gap is direct, at Γ.", "In r²SCAN, a gap as narrow as this crystal's is often half the real one, or less."]}, "run_times": {"relaxation_and_ground_state": ["The learned potential PET-MAD, first guess at the structure, which DFT may not use (12 atoms): 12 s on 4 vCPUs (Intel Xeon).", "r²SCAN single point, 3 runs (12 atoms): from 26 s (45 k-points, spin-polarised) to 37 s (192 k-points) on 4 vCPUs (Intel Xeon), summing to 94 s.", "r²SCAN relaxation (12 atoms, 72 k-points, 4 steps): 21 s on 16 vCPUs (Intel Xeon).", "r²SCAN single point with band energies (12 atoms, 90 k-points, bands at 114 k-points): 12 s on 16 vCPUs (AMD EPYC).", "r²SCAN single point with band energies (12 atoms, 90 k-points, bands at 4 k-points): 24 s on 4 vCPUs (Intel Xeon).", "Together these used 17 vCPU-minutes."]}}